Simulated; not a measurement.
{"formula": "Mg2SeBr2", "space_group": "R-3m", "property": "spin–orbit splittings at the band edges", "method": {"name": "r²SCAN with spin–orbit coupling", "program": "dft", "known_error": "In our tests on 11 semiconductors with no atom heavier than tellurium, r²SCAN's split-off energies were typically 5% under the measured ones (in Carrier and Wei, arXiv:cond-mat/0403409), while its gaps are usually too narrow, and its spin splittings have had only one test against measurement (Sakano et al., arXiv:1205.3005)."}, "notes": ["The bands, and so the gap, were made self-consistent with spin–orbit coupling, with no atom moved.", "The crystal has an inversion, which with time reversal keeps every level twofold, so no band's spins are split.", "Coordinates of k are in the reciprocal axes of the conventional cell.", "The remaining notes are on the crystal's structure and ground state.", "The gap in r²SCAN+rVV10 is typically 20 to 30% too narrow, by our tests."], "structure": {"cell": {"a": 3.842, "c": 28.182}, "sites": [["Mg", "6c", 0, 0, 0.3895], ["Se", "3a", 0, 0, 0], ["Br", "6c", 0, 0, 0.2243]], "relaxed_in": "r²SCAN+rVV10", "starting_structure": "a calculated one from the Alexandria database"}, "values": {"r²SCAN_gap_without_the_coupling_eV": 3.76, "r²SCAN_gap_with_the_coupling_eV": 3.62, "valence_top_at": "Γ", "conduction_bottom_at": "zone-boundary point k = (0.5, 0, 0.5)", "valence_spin_splitting_meV": 0, "valence_spin_splitting_coefficient_α_eV_Å": 0, "conduction_spin_splitting_meV": 0, "conduction_spin_splitting_coefficient_α_eV_Å": 0}, "ground_state": {"method": "r²SCAN+rVV10", "program": "dft", "energy_above_hull_meV_per_atom": 2, "magnetic_order": "none"}, "notes_on_the_results": {"notes": ["Without the coupling, neither edge is a threefold level that lies clear of the other bands, so no split-off energy is given."]}, "run_times": {"this_property": ["r²SCAN single point, 2 runs (5 atoms): 5 s (100 k-points) and 6 s (432 k-points) on 4 vCPUs (AMD EPYC).", "r²SCAN single point with band energies, 2 runs (5 atoms, 100 k-points): 5 s (bands at 21 k-points) and 6 s (bands at 61 k-points) on 4 vCPUs (AMD EPYC).", "r²SCAN+SOC single point with band energies (5 atoms, 100 k-points, with a search for the band edges over many further k-points): 6 s on 16 vCPUs (AMD EPYC).", "Together these used 3.1 vCPU-minutes."]}}